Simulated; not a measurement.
{"formula": "SbP3O9", "space_group": "C222_1", "property": "band gap under pressure", "method": {"name": "r²SCAN, from cells of slightly less and more volume with the shape and atoms relaxed, at 0 K", "program": "dft", "known_error": "In our tests of r²SCAN on nine mostly stiff crystals without moments, the gap's dE/d ln V was on average 1.0 eV from the measured one and its dE/dP 7 meV per GPa, though a soft crystal's error per GPa can be many times that."}, "notes": ["The slopes leave out spin–orbit coupling, which can change them.", "The remaining notes are on the crystal's structure and ground state.", "The gap in r²SCAN is typically 20 to 30% too narrow, by our tests.", "With spin–orbit coupling a gap in r²SCAN is usually too narrow, so it needn't be nearer the real one than the gap without."], "caution": "Some of these results are doubtful; see the notes after them.", "structure": {"cell": {"a": 8.684, "b": 11.261, "c": 7.062}, "sites": [["Sb", "4a", 0.1589, 0, 0], ["P", "4a", 0.7316, 0, 0], ["P", "8c", 0.0174, 0.325, 0.4577], ["O", "4b", 0, 0.3778, 0.25], ["O", "8c", 0.0056, 0.1964, 0.0303], ["O", "8c", 0.119, 0.3942, 0.94], ["O", "8c", 0.1674, 0.3747, 0.5334], ["O", "8c", 0.1819, 0.0279, 0.6777]], "relaxed_in": "r²SCAN", "starting_structure": "a guess, made by putting other elements into another crystal's structure, and relaxing or resizing it with learned potentials"}, "values": {"gap_slope_with_pressure_meV_per_GPa": -47.5, "gap_slope_with_log_volume_eV": 2.13, "least_direct_gap_slope_with_log_volume_eV": 1.36, "hydrostatic_bulk_modulus_GPa": 44.7}, "ground_state": {"method": "r²SCAN", "program": "dft", "energy_above_hull_meV_per_atom": 9, "band_gap_eV": 5.22, "band_gap_with_spin_orbit_eV": 5.07, "magnetic_order": "none"}, "notes_on_the_results": {"notes": ["With 2% less and more volume (steps of 0.02 in ln V), and the shape and atoms relaxed, the pressure changes by +0.99 and −0.80 GPa, which is a bulk modulus of 44.7 GPa. Each 1% of volume changes a by 0.43%, b by 0.39% and c by 0.18%.", "The r²SCAN gap changes by −44 meV when squeezed and by +41 meV when stretched, so dE/d ln V is 2.13 eV and dE/dP is −47.5 meV per GPa.", "The least direct gap changes by −31 meV when squeezed and by +23 meV when stretched, so its dE/d ln V is 1.36 eV and its dE/dP is −30.5 meV per GPa.", "In this method a strain lowers the structure's energy, so it is mechanically unstable, and these results are for it with its symmetry kept.", "The remaining notes are on the crystal's structure and ground state.", "An estimate puts this formula's other structure higher. It rests on a stored DFT result in the DFT code's r²SCAN+rVV10, shifted by a fit to the scale of the DFT code's r²SCAN. Only the shift depends on a structure that a learned potential relaxed."]}, "run_times": {"this_property": ["r²SCAN relaxation in a fixed cell, 8 runs (26 atoms, 128 k-points): from 16 s (1 step) to 48 s (7 steps) on 16 vCPUs (AMD EPYC), summing to 4.5 min.", "r²SCAN single point with band energies, 3 runs (26 atoms, 32 k-points, bands at 38 k-points): 13 to 16 s each on 16 vCPUs (AMD EPYC), summing to 45 s.", "Together these used 85 vCPU-minutes."]}}